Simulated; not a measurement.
{"formula": "NiPd6Pt", "space_group": "P4/mmm", "property": "magnetic ground state among collinear orders", "method": {"name": "r²SCAN", "program": "dft", "known_error": "On metals of V to Ni other than oxides and halides in our tests, it told rightly whether a magnet has a net moment or is an antiferromagnet in 82 of 96, made strong magnets' net moments 14% too large on average, and gave moments to 13 of 22 that have no magnetic order. Its competing phases and elements may have used any of our builds. Put on one zero, their energies agreed within 0.13 meV per atom in nine of ten, but about one magnetic run in fifty ended in another state."}, "notes": ["The moments are spins alone, and a site's is that within a sphere whose radius is about 0.4 of its atom's shortest bond.", "A label such as Pd1 counts that element's sites, in the structure's order.", "The values with spin–orbit coupling rest on a further run, with no atom moved and the spins started along c. All the others leave it out.", "Moments that are too large can reverse the polarisation's sign, as they do in iron.", "In our tests r²SCAN made most magnetic metals' net moments too large, a few by over half. A weak moment can be several times too large, and even a large one may not be real."], "caution": "Some of these results are doubtful; see the notes after them.", "values": {"magnetic_order": "ferromagnetic", "kind_of_order_is_decided_in_this_method": true, "net_moment_μB_per_formula_unit": 3.49, "magnetisation_T": 0.35, "site_moments_μB": {"Ni": 1.15, "Pd1": 0.41, "Pd2": 0.27, "Pd3": 0.38, "Pt": 0.32}, "spin_polarisation_at_fermi_level_percent": -69, "with_spin_orbit": {"sizes_of_spin_moments_μB": {"Ni": 1.14, "Pd": {"from": 0.21, "to": 0.37}, "Pt": 0.25}, "net_spin_moment_μB_per_formula_unit": 3.05}, "without_it_on_the_same_k_points": {"sizes_of_spin_moments_μB": {"Ni": 1.15, "Pd": {"from": 0.24, "to": 0.39}, "Pt": 0.3}, "net_spin_moment_μB_per_formula_unit": 3.26}, "list_of_orders": [{"order": "parallel spins", "energy_meV_per_magnetic_atom": 0}, {"order": "spins opposed in none of the Ni–Pd1 pairs at 2.74 Å, none of the Ni–Ni pairs at 3.87 Å and half at 7.75 Å", "energy_meV_per_magnetic_atom": 22}, {"order": "spins opposed in none of the Ni–Pd1 pairs at 2.74 Å, none of the Ni–Ni pairs at 3.87 Å and all at 7.75 Å", "energy_meV_per_magnetic_atom": 62}]}, "structure": {"cell": {"a": 3.874, "c": 7.746}, "sites": [["Ni", "1a", 0, 0, 0], ["Pd", "1c", 0.5, 0.5, 0], ["Pd", "1d", 0.5, 0.5, 0.5], ["Pd", "4i", 0, 0.5, 0.2416], ["Pt", "1b", 0, 0, 0.5]], "relaxed_in": "r²SCAN", "starting_structure": "a calculated one from the Alexandria database"}, "ground_state": {"method": "r²SCAN", "program": "dft", "energy_above_hull_meV_per_atom": 37}, "notes_on_the_results": {"notes": ["By their coarse meshes of k-points, the list's energies can be several meV off.", "The polarisation is averaged over about 0.1 eV, and is negative since it favours the minority spin.", "This is the lowest state found from 13 collinear starts. The list's distances and energies, per Ni, are from rougher runs with fewer k-points, on the structure relaxed from parallel spins. With the two compared states relaxed and with the full k-points, the best other state of short period (spins opposed in half of the Ni–Ni pairs at 3.87 Å and none at 7.75 Å) lies 43 meV per Ni higher. An order that turns over less often, as with two layers up and two down, or unevenly, as with one spin in four, lies closer to parallel spins, at +36 meV per Ni with the full k-points, but isn't counted as the best other state. The list leaves out further states, from +63 up."]}}